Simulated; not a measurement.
{"formula": "NpHBr2", "space_group": "P6_3/mmc", "property": "refractive index and optical absorption", "method": {"name": "r²SCAN+rVV10 by independent particles, moved to HSE06's gap, without excitons, local fields, phonons or spin–orbit coupling", "program": "dft", "known_error": "We have no test on magnets, and in our tests on 54 other crystals with direct gaps over 1.2 eV, it missed the refractive index measured below the gap by 3% on average."}, "notes": ["Spin–orbit coupling, which is left out, splits a partly filled f shell, and may change the gap and this spectrum markedly.", "The onsets share the error of HSE06's gap. We have no test on such magnets, and in our tests on four magnetic dioxides of actinides HSE06 missed the measured gap by 0.3 eV on average.", "The remaining notes are on the crystal's structure and ground state.", "A partly filled 5f shell has several states in r²SCAN, and a calculation can end in one that is up to 0.1 eV per atom above the lowest, with another gap and another ranking of the magnetic orders.", "The ground state's moments on neptunium are the spins alone, without the orbital moments that spin–orbit coupling brings. The real moments on neptunium, and their order, may be quite different, or they may vanish.", "r²SCAN puts the filled 5f levels of neptunium too high and the empty ones too low, so the real gap may be much wider than r²SCAN's, as it was by 1.5 to 2 eV in our tests of three dioxides.", "With spin–orbit coupling a gap in r²SCAN+rVV10 is usually too narrow, so it needn't be nearer the real one than the gap without.", "r²SCAN+rVV10 can choose the wrong magnetic order, or give one to a crystal that really has none."], "caution": "Some of these results are doubtful; see the notes after them.", "values": {"refractive_index_at_long_wavelengths": 2.06, "electronic_permittivity": 4.25, "refractive_index_at_589_nm": 2.12, "refractive_index_at_589_nm_by_polarisation": {"across c": 2.16, "along c": 2.05}, "birefringence_at_long_wavelengths": 0.099, "birefringence_at_589_nm": 0.12, "abbe_number": 24, "onset_of_direct_absorption_at_1_per_μm_eV": 3.31, "onset_above_band_gap_eV": 0.04, "onset_of_direct_absorption_at_10_per_μm_eV": 4.2, "direct_absorption_at_589_nm_per_μm": 0, "efficiency_of_an_ideal_solar_cell_0.5_μm_thick_by_direct_absorption_percent": 2.0}, "structure": {"cell": {"a": 3.961, "c": 13.968}, "sites": [["Np", "2b", 0, 0, 0.25], ["H", "2c", "1/3", "2/3", 0.25], ["Br", "4f", "1/3", "2/3", 0.6109]], "relaxed_in": "r²SCAN+rVV10", "starting_structure": "a calculated one from the Open Quantum Materials Database"}, "ground_state": {"method": "r²SCAN+rVV10", "program": "dft", "energy_above_hull_meV_per_atom": 6, "magnetic_order": "antiferromagnetic"}, "notes_on_the_results": {"notes": ["Every transition is moved up by 1.82 eV, which makes the least direct gap 3.28 eV, as in HSE06. That is also its band gap, to within 0.02 eV.", "The transition across r²SCAN+rVV10's least direct gap is forbidden or nearly so: its Kane energy 2|p|²/m is under 0.01 eV. No transition at that point up to 3.0 eV higher has a mean Kane energy of 1 eV.", "The polarisations' onsets lie close together: their spread, from where one reaches 1 per μm to where all do, is 0.07 eV.", "Up to 10 eV, the mean ε₂, smoothed by 0.1 eV, has peaks of 0.52 at 3.5 eV, 2.0 at 4.7 eV, 1.6 at 5.4 eV and 4.9 at 7.2 eV.", "The shift exceeds the gap that it corrects, so the strength of the absorption near the edge is uncertain. Where that absorption is strong, the index is uncertain too, even at long wavelengths. In a magnet one shift for all transitions is crude, and those within an ion's own shell, which colour many such crystals, are missing. Its magnetic order, with its orbitals, has less symmetry than the given structure, and so adds to any difference between polarisations. Domains, or warmth, would average that part out. Local fields would lower the index and the absorption most for light polarised perpendicular to its layers. In our tests on four layered semiconductors, that index less the one within the layers was 0.2 to 0.6 too high, so a large birefringence may be half the real one, and a small one many times too small or of the wrong sign. With Np, spin–orbit coupling could lower the edge by anything from almost nothing to about 1.2 eV, and no value from this spectrum is corrected for that. If p, d or f levels of Np form a band edge, spin–orbit coupling mixes them, which can brighten a weak or forbidden transition, though not one that parity forbids. r²SCAN+rVV10 misplaces the f levels of Np, so the transitions from or to them are unreliable.", "The order of its spins splits polarisations that the given structure makes alike, so the spread of the onsets is unsure, and the birefringence may owe something to that order.", "The remaining notes are on the crystal's structure and ground state.", "In its magnetic order, a distortion shifts atoms by up to 0.01 Å, which is averaged out in the structure that is given."]}, "run_times": {"this_property": ["HSE06 single point with band energies, 2 runs (16 atoms, 30 k-points, bands at 9 k-points, spin-polarised): 5.2 to 6.5 min each on 16 vCPUs (AMD EPYC).", "PBEsol+U single point, 2 runs (16 atoms, 8 k-points, spin-polarised): 7 to 18 s each on 4 vCPUs.", "PBEsol+U search for the lowest filling of the orbitals (16 atoms, 8 k-points, spin-polarised, light settings): 79 s on 4 vCPUs (AMD EPYC 9R45).", "r²SCAN+rVV10 single point with independent-particle optics, 2 runs (16 atoms, 96 k-points, spin-polarised): 29 s (1 k-point for the optics, 72 empty bands) and 7.8 min (118 empty bands, k·p interpolation between the k-points) on 16 vCPUs (AMD EPYC).", "Together these used 5.4 vCPU-hours."]}}